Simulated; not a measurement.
{"formula": "Sr4PdO6", "space_group": "R-3c", "property": "surface energy and band edges", "of": {"face": "(0 1 -1 2)", "termination": "half a plane of Sr, with O at 0.70 Å beneath it as cut"}, "method": {"name": "r²SCAN on a slab, with HSE06 for the band edges that are marked so", "program": "dft", "known_error": "In our tests on ten faces, ionisation energies were on average 0.4 eV off in HSE06 and 0.8 in r²SCAN, and up to 1.1 and 1.7 too low (MgO), and seven faces' affinities 0.3 and 0.4 eV off on average, and up to 0.9 and 1.2; the surface energy is untested."}, "notes": ["The cut leaves half of one plane on each side, and a face that ends in a whole plane can have very different values.", "The cut breaks 26.9 Sr–O (2.46 to 2.74 Å) bonds per nm², for the two new faces together.", "The slab is bare and stoichiometric. A learned potential (PET-OMat) chose its cut and starting positions, from which r²SCAN relaxed it, with its middle held. A reconstruction may have been missed.", "The remaining notes are on the crystal's structure and ground state.", "In our tests on compounds of Rh, Ir, Pd, Pt or Au with oxygen or a halogen, the gap in r²SCAN was typically 30 to 50% narrower than HSE06's, which may itself be too wide."], "structure": {"cell": {"a": 9.724, "c": 11.901}, "sites": [["Sr", "6a", 0, 0, 0.25], ["Sr", "18e", 0.3696, 0, 0.25], ["Pd", "6b", 0, 0, 0], ["O", "36f", 0.0271, 0.1848, 0.4004]], "relaxed_in": "r²SCAN", "starting_structure": "a calculated one from the Materials Project", "slab": {"atoms": 110, "thickness_A": 24.3, "surface_cell": {"a": 6.87, "b": 9.72, "gamma": 90.0}}}, "values": {"surface_energy_J_per_m2": 1.3, "ionisation_energy_eV": 2.19, "electron_affinity_eV": 0.18, "ionisation_energy_hse06_eV": 2.97, "electron_affinity_hse06_eV": -0.35, "tensile_surface_stress_averaged_over_directions_N_per_m": 1.2, "outer_atoms_move_out_from_slab_middle_A": {"Sr": {"least": -0.25, "greatest": 0.07}}}, "ground_state": {"method": "r²SCAN", "program": "dft", "energy_above_hull_meV_per_atom": 0, "magnetic_order": "none"}, "notes_on_the_results": {"notes": ["The slab's lowest empty level lies 0.5 eV below the crystal's conduction band. It isn't counted as a state of the face, since it is bound by under 0.7 eV, if at all, and so probably spreads into the vacuum."]}, "run_times": {"this_property": ["The learned potential PET-OMat, first guess at the structure, which DFT may not use (22 atoms): 8 s on 4 vCPUs (Intel Xeon).", "The learned potential PET-OMat, screening and relaxations of candidate slabs, 3 runs (at most 128 atoms): from 72 s (1 face) to 5.3 min (12 faces) on 16 vCPUs (AMD EPYC), summing to 8.4 min.", "r²SCAN relaxation in a fixed cell, 6 runs (cell with vacuum): from 35 s (66 atoms, 6 k-points, 5 steps) to 2.4 min (66 atoms, 16 k-points, 6 steps) on 16 vCPUs (AMD EPYC), summing to 6.9 min.", "r²SCAN single point, 10 runs (cell with vacuum): from 23 s (66 atoms, 4 k-points) to 2.4 min (66 atoms, 25 k-points) on 16 vCPUs (AMD EPYC), summing to 8.9 min.", "r²SCAN single point, 4 runs (22 atoms): from 18 s (36 k-points) to 35 s (45 k-points) on 4 vCPUs (AMD EPYC), summing to 1.8 min.", "r²SCAN single point with band energies, 3 runs (cell with vacuum): from 2.0 min to 2.3 min (both of those: 110 atoms, 9 k-points, bands at 17 k-points) on 16 vCPUs (AMD EPYC), summing to 6.5 min.", "r²SCAN single point with band energies, 2 runs (22 atoms, bands at 1 k-point): 12 s (3×3×3 k-mesh) and 14 s (32 k-points) on 4 vCPUs (AMD EPYC).", "HSE06 single point (22 atoms, 32 k-points): 23 s on 16 vCPUs (AMD EPYC).", "HSE06 single point, 3 runs (cell with vacuum): from 14 min (44 atoms, 9 k-points) to 1.8 h (66 atoms, 4 k-points) on 16 vCPUs (AMD EPYC), summing to 2.4 h.", "Together these used 47 vCPU-hours.", "These runs were for 3 cuts of its faces together."]}}